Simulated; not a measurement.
{"formula": "Na2MnSiO4(CO3)", "space_group": "P2_1/m", "property": "Bader charges", "method": {"name": "r²SCAN+U (U = 1.7 eV on Mn), with Bader's analysis of the density", "program": "our DFT code", "known_error": "In our tests on over 100 crystals, our DFT code's and VASP's mean charges of an element differed by 0.01 e in the median, and by about 0.3 e at most, in perchlorates, where our DFT code's match a calculation with all the electrons."}, "notes": ["Sites are numbered by element in the order of the structure's list, and are given only where an element's atoms differ by 0.05 e or more.", "A Bader charge is not an oxidation state: in a salt it's usually smaller, and in an alloy it also counts how the atoms share the space.", "Our own script averages the atoms' charges, and gives any maximum of the density on a bond between two like atoms of a non-metal or metalloid to those atoms.", "The remaining notes are on the crystal's structure and ground state.", "In our tests on oxides, the gap in r²SCAN with a U missed measured ones by 0.5 eV on average, and was about as often too wide as too narrow.", "r²SCAN+U can choose the wrong magnetic order, or give one to a crystal that really has none."], "structure": {"cell": {"a": 5.12, "b": 6.363, "c": 8.881, "beta": 92.05}, "sites": [["Na", "4f", 0.2411, 0.0146, 0.2593], ["Mn", "2e", 0.2071, 0.25, 0.8475], ["Si", "2e", 0.7146, 0.25, 0.071], ["C", "2e", 0.2799, 0.25, 0.5809], ["O", "2e", 0.0503, 0.25, 0.6394], ["O", "2e", 0.3199, 0.25, 0.4449], ["O", "2e", 0.3971, 0.25, 0.0325], ["O", "2e", 0.4663, 0.25, 0.6863], ["O", "2e", 0.8665, 0.25, 0.9135], ["O", "4f", 0.2074, 0.5454, 0.8281]], "relaxed_in": "r²SCAN+U (U = 1.7 eV on Mn)", "starting_structure": "a calculated one from the Materials Project"}, "values": {"mean_charges_e": {"Na": 0.9, "Mn": 2.05, "Si": 3.31, "C": 2.39, "O": -1.36}, "charges_of_unlike_sites_e": {"O1": -1.19, "O2": -1.32, "O3": -1.46, "O4": -1.21, "O5": -1.45, "O6": -1.46}, "mean_basin_volumes_Å3": {"Na": 8.3, "Mn": 6.9, "Si": 2.8, "C": 3.4, "O": 15.9}}, "ground_state": {"method": "r²SCAN+U", "program": "our DFT code", "energy_above_hull_meV_per_atom": 32, "magnetic_order": "antiferromagnetic"}, "notes_on_the_results": {"notes": ["The basins leave out 3% of the cell, where the density is under 0.001 electrons per bohr³."]}, "run_times": {"this_property": ["Our DFT code, r²SCAN+U single point with Bader charges (48 atoms, 72 k-points, spin-polarised): 2.1 min on 16 vCPUs (Intel Xeon)."]}}